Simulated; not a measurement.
{"formula": "C7H10OS4Si", "space_group": "P-1", "property": "band gap", "method": {"name": "HSE06, without phonons or spin–orbit coupling, but for the values that name the coupling", "program": "dft", "known_error": ""}, "notes": ["HSE06's band edges were sought on its k-mesh, at points where the ground state's bands lie at or near their edges, and where its own levels pointed to a narrower gap. So a place that symmetry doesn't fix is usually taken from those bands, and is only rough.", "Coordinates of k are in the reciprocal axes of the conventional cell."], "structure": {"cell": {"a": 6.021, "b": 8.48, "c": 11.602, "alpha": 68.16, "beta": 84.82, "gamma": 83.82}, "sites": [["H", "2i", 0.0533, 0.4386, 0.432], ["H", "2i", 0.0622, 0.3668, 0.1587], ["H", "2i", 0.0864, 0.0883, 0.3981], ["H", "2i", 0.2596, 0.7569, 0.7488], ["H", "2i", 0.3123, 0.3941, 0.5006], ["H", "2i", 0.2678, 0.7166, 0.6087], ["H", "2i", 0.3353, 0.3227, 0.1059], ["H", "2i", 0.3129, 0.0374, 0.4954], ["H", "2i", 0.2985, 0.5449, 0.7535], ["H", "2i", 0.3462, 0.0061, 0.3519], ["Si", "2i", 0.352, 0.3116, 0.317], ["C", "2i", 0.0732, 0.7268, 0.1285], ["C", "2i", 0.0886, 0.7526, 0.2362], ["C", "2i", 0.2336, 0.4435, 0.411], ["C", "2i", 0.2362, 0.3922, 0.1584], ["C", "2i", 0.2674, 0.0901, 0.3987], ["C", "2i", 0.2892, 0.0737, 0.8565], ["C", "2i", 0.339, 0.6759, 0.6997], ["O", "2i", 0.4616, 0.9829, 0.8735], ["S", "2i", 0.1284, 0.1197, 0.7252], ["S", "2i", 0.1637, 0.1797, 0.9552], ["S", "2i", 0.2702, 0.6142, 0.0613], ["S", "2i", 0.2977, 0.6667, 0.3425]], "relaxed_in": "r²SCAN+rVV10", "starting_structure": "a measured one from the Crystallography Open Database"}, "values": {"band_gap_eV": 3.77, "gap_type": "indirect", "valence_top_at": "zone-boundary point k = (0, 0.5, 0)", "conduction_bottom_at": "near k = (−0.33, 0.41, 0.26)", "least_direct_gap_eV": 3.88, "least_direct_gap_at": "zone-boundary point k = (0, 0.5, 0.5)", "band_gap_with_spin_orbit_eV": 3.77}, "ground_state": {"method": "r²SCAN+rVV10", "program": "dft", "energy_above_hull_meV_per_atom": 269, "band_gap_eV": 2.95, "magnetic_order": "none"}, "notes_on_the_results": {"notes": ["Spin–orbit coupling doesn't change the gap in r²SCAN on this structure, and so is taken not to change HSE06's.", "The remaining notes are on the crystal's structure and ground state.", "Its volume ends 6% smaller than in the measured structure from which it began. The calculation leaves out thermal and zero-point expansion."]}, "run_times": {"this_property": ["HSE06 single point with band energies (46 atoms, 24 k-points, bands at 6 k-points): 45 s on 32 vCPUs (Intel Xeon).", "r²SCAN single point, 2 runs (46 atoms): 4 s (24 k-points) and 29 s (72 k-points) on 16 vCPUs.", "r²SCAN single point with band energies, 2 runs (46 atoms, 24 k-points): 19 s (bands at 59 k-points) and 50 s (bands at 111 k-points) on 16 vCPUs (Intel Xeon).", "r²SCAN+SOC single point with band energies (46 atoms, 24 k-points, with a search for the band edges over many further k-points): 53 s on 16 vCPUs (Intel Xeon).", "Together these used 65 vCPU-minutes.", "Of these, the runs added for a study of the band edges with spin–orbit coupling (methods run: r²SCAN, r²SCAN+SOC) used 41 vCPU-minutes.", "A calculation may also rest on runs that weren't added for it."]}}